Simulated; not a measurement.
{"formula": "Ba3InGaGe2", "space_group": "Imm2", "property": "optical response and colour of a metal", "method": {"name": "r²SCAN", "program": "dft", "known_error": "In our tests on 21 metals, its reflectance near 633 nm missed the measured one by 4 percentage points in the median, but by 19 to 28 in copper, TiN and AuAl₂, and in an earlier test by 38 in VN."}, "notes": ["The spectrum is that of independent particles, without local fields or spin–orbit coupling. The free electrons' damping isn't calculated, but taken as 0.1 eV. The transitions between bands are smeared by 0.1 eV, and their lifetimes, which would smooth peaks and dips, are left out.", "A reflectance is a flat surface's at normal incidence, and the colour is that of its mirror reflection in daylight. They and ε are means over polarisations. The film is free-standing and has that mean ε, and the sunlight is AM1.5G. The sphere is far smaller than the wavelength, and a value for a range is a mean over photon energy.", "The lowest plasmon is taken as the first energy at which ε₁ rises through zero with an ε₂ under 2, or under 5 if that zero is sharp. The strongest peak of energy loss can lie far higher. Over 8 eV ε₁ often grazes zero, so the plasmon can be many eV wide, and another zero could have counted. Its energy hasn't been tested against measurement."], "structure": {"cell": {"a": 4.428, "b": 5.134, "c": 20.288}, "sites": [["Ba", "2a", 0, 0, 0], ["Ba", "2a", 0, 0, 0.3674], ["Ba", "2b", 0, 0.5, 0.6781], ["In", "2b", 0, 0.5, 0.2449], ["Ga", "2b", 0, 0.5, 0.1147], ["Ge", "2a", 0, 0, 0.5462], ["Ge", "2a", 0, 0, 0.8229]], "relaxed_in": "r²SCAN", "starting_structure": "a calculated one from the Open Quantum Materials Database"}, "values": {"unscreened_plasma_energy_of_free_electrons_eV": 2.12, "least_unscreened_plasma_energy_over_polarisations_eV": 0.68, "polarisation_of_plasmon_and_onset": "along a", "lowest_plasmon_eV": 10.46, "interband_onset_eV": null, "reflectance_percent": {"450 nm": 45, "550 nm": 44, "633 nm": 43, "650 nm": 43}, "permittivity_at_633_nm": {"ε1": 9.2, "ε2": 15}, "interband_ε2": {"0.5 eV": 6.8, "0.75 eV": 7.2, "1 eV": 13, "1.25 eV": 12, "1.5 eV": 12, "2 eV": 15, "3 eV": 13, "5 eV": 5.7}, "colour_CIELAB": {"L*": 72, "a*": 0, "b*": -1, "C*": 1}, "sunlight_absorbed_by_an_opaque_piece_percent": 58, "daylight_through_a_10_nm_film_percent": 28, "width_of_hyperbolic_range_eV": 0.22, "absorption_of_a_small_sphere_in_water_um2_per_um3": {"400 to 700 nm": 13, "700 to 1350 nm": 4.6}, "mean_interband_ε2_from_800_to_2500_nm": 11}, "ground_state": {"method": "r²SCAN", "program": "dft", "energy_above_hull_meV_per_atom": 23, "magnetic_order": "none"}, "notes_on_the_results": {"notes": ["The free electrons' plasma energy is 2.12 eV (2.9 along a, 2.1 along b and 0.7 along c). The plasmon is given for light polarised along a, where the crystal conducts best. That polarisation's ε₁ first rises through zero at 0.62 eV, but with an ε₂ of 7.1 that is too damped to count as a plasmon. The lowest zero that is sharp, or has little loss, is the plasmon at 10.46 eV.", "Up to 8 eV, the mean ε₂ of the transitions between bands has a local peak of 16 at 2.2 eV. For light polarised along a, the ε₂ of the transitions between bands is already over 1 at 0.3 eV, the lowest energy that is looked at, so no onset is given. A clear window, in which it stays under 1 just above the plasmon, is looked for only where the plasmon lies under 5 eV.", "At 633 nm, by axis, ε is 12 + 22i along a, 8.4 + 8.4i along b and 7.4 + 16i along c. Depending on the polarisation, it reflects 50% along a, 34% along b and 45% along c, a contrast of 16 points.", "The absorption of a small sphere of it in water has no strong, clear peak between 0.5 and 5 eV, but rises to 93 μm² per μm³ by 5 eV. The sphere's plasmon needs ε₁ near −3.5 and a small ε₂.", "From 0.3 eV, the lowest energy that is looked at, to 0.52 eV the crystal is hyperbolic: ε₁ is negative for one polarisation and positive for another, and in both larger in size than ε₂. The loss matters least at 0.32 eV, where ε is −56 + 26i along a, −27 + 27i along b and 27 + 6.3i along c. Its upper end is set by the negative ε₁, and just beyond it ε is −8.3 + 8.4i along a."]}, "run_times": {"this_property": ["r²SCAN single point with independent-particle optics (7 atoms, 320 k-points, 160-point k-mesh for the optics, 120 bands, k·p interpolation between the k-points): 2.3 min on 4 vCPUs (AMD EPYC)."]}}